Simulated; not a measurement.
{"material": "amorphous B₇₀H₂₁N₉ at 2.498 g/cm³", "family": "covalent amorphous films", "design": {"base": "B", "second": "H", "second_percent": 21, "third": "N", "third_percent": 9, "fourth": null, "fourth_percent": 0, "packing": 105}, "nominal_atomic_percent": {"B": 70.0, "H": 21.0, "N": 9.0}, "method": "One cell of this glass, which learned potentials quenched from the melt and DFT then relaxed. One cell's values scatter about the glass's. Springs hindered gas molecules from forming while it was hot, and where there is Si they also hinder any O from bonding to C or H. The density is an input. So fast a quench leaves far more dangling bonds than a real film has, and the composition may really crystallise or unmix. VASP then calculated the cells in r²SCAN+rVV10 at one k-point, without spin. A cell counts as relaxed if no force is over 0.15 eV/Å. A learned potential proposes how the ions follow a strain or a field, and directions in which it slides are pinned. That can leave one cell's modulus a fifth too high. The moduli are Voigt's averages, an upper bound. Neighbours are counted within 0.4 Å of the sum of their covalent radii but not across four-membered rings, and their means are over the atoms other than hydrogen. The mean bond length averages each kind of bond's median, and leaves out bonds to hydrogen. The formation energy is from the elements' crystals and molecules, whose runs had their own cutoff and k-meshes, with no correction. The electrons' responses are plain r²SCAN's. The spectrum is of independent electrons on a finer mesh, with the empty bands raised by HSE06's shift. The index is at 633 nm, from ε∞ in a finite field, with that spectrum's dispersion. A defect's absorption can pull a cell's index below √ε∞.", "check_against_measurements": {"summary": "Against measurements on deposited films, at their measured densities, this method's mean error, and its root-mean-square error in a change, were: Young's modulus 15% high and 31% (9 cases, and 4 with no value); index 31% high and 76% (10 cases, and 7 with no value); dielectric constant κ 4% low and 23% (13 cases, and 1 with no value). Over amorphous materials of all sorts, they were 1% high and 2% for 50 bond lengths, and 1% high and 13% for 53 coordination numbers. The index did no better than predicting no change. No formation energy or thermal conductivity was compared.", "properties": {"Young's modulus": {"bar": "missed, with an error in a change of 31%, against a bar of 22% and 143% for predicting no change", "least_change_taken_as_resolved": "37%"}, "dielectric constant κ": {"bar": "missed, with an error in a change of 23%, against a bar of 15% and 40% for predicting no change", "least_change_taken_as_resolved": "27%"}, "mean bond length": {"bar": "missed, with an error in a change of 2.7% among films, against a bar of 2% and 22% for predicting no change", "least_change_taken_as_resolved": "4%"}, "mean coordination number": {"bar": "missed, with an error in a change of 13% (15% among films), against a bar of 10% and 69% for predicting no change", "least_change_taken_as_resolved": "17%"}}, "failed": {"refractive index": "an error in a change of 76%, against a bar of 3.5% and 18% for predicting no change"}}, "atoms_in_the_cell": {"B": 84, "H": 25, "N": 11}, "density_g_per_cm3": 2.498, "mean_coordination": 5.642, "mean_bond_length_angstrom": 1.723, "formation_energy_ev_per_atom": 0.028, "pressure_gpa": 21.101, "hse06_gap_between_levels_at_gamma_ev": 1.049, "failures": ["It gave no elastic constants. The learned potential, which proposes the ions' moves, kept sliding into other minima.", "It gave no response to a field. Its ε∞ was very uneven or far too large, as a level in the gap can make it, and is left out."], "structure_from_the_learned_potential": {"cubic_cell_side_angstrom": 8.974, "positions_angstrom": {"B": [[2.399, 1.955, 0.205], [8.704, 2.46, 4.272], [4.334, 8.289, 0.442], [2.355, 6.104, 3.437], [8.544, 3.626, 0.98], [7.476, 8.07, 0.53], [5.684, 0.216, 4.729], [1.331, 8.636, 1.602], [7.156, 2.617, 3.593], [8.753, 7.22, 3.391], [4.059, 8.509, 3.106], [1.207, 7.112, 2.376], [8.965, 1.976, 5.838], [8.272, 5.58, 3.696], [5.017, 7.796, 1.982], [4.409, 7.751, 7.542], [3.612, 0.254, 6.988], [7.334, 3.581, 2.124], [1.102, 2.037, 8.119], [8.641, 6.151, 2.059], [7.158, 5.366, 8.741], [3.171, 2.271, 4.9], [8.312, 1.069, 3.185], [4.308, 5.887, 8.471], [6.314, 4.179, 3.208], [8.953, 8.788, 0.436], [2.311, 0.71, 8.082], [1.81, 6.005, 5.04], [5.01, 1.305, 7.342], [8.718, 1.372, 8.86], [5.077, 6.317, 6.893], [1.132, 3.74, 1.781], [1.155, 2.858, 6.669], [6.74, 6.046, 7.184], [1.573, 8.313, 8.901], [4.318, 0.521, 1.785], [6.079, 1.323, 6.012], [7.625, 1.33, 6.657], [5.675, 5.083, 8.037], [6.097, 1.38, 8.716], [5.814, 1.918, 4.443], [2.827, 0.331, 0.771], [5.77, 4.166, 1.693], [0.593, 4.808, 4.948], [5.915, 8.907, 0.855], [3.088, 4.629, 8.527], [3.315, 4.779, 2.899], [2.679, 0.429, 2.567], [0.069, 1.077, 1.589], [5.811, 1.435, 1.539], [6.694, 7.828, 1.965], [3.026, 6.128, 1.957], [4.635, 3.721, 3.046], [3.261, 3.224, 2.091], [8.749, 4.506, 2.393], [0.43, 0.976, 4.573], [2.033, 4.555, 4.091], [4.867, 2.664, 8.407], [7.292, 2.584, 5.422], [8.964, 0.293, 6.211], [3.199, 0.423, 5.284], [7.326, 6.491, 1.013], [7.442, 1.929, 1.944], [1.323, 7.355, 4.123], [7.517, 8.46, 3.386], [1.522, 8.782, 4.852], [0.135, 6.459, 4.906], [4.293, 6.669, 1.001], [2.196, 2.888, 3.383], [3.474, 3.19, 0.342], [2.487, 4.561, 1.215], [5.677, 5.515, 0.759], [0.813, 2.368, 0.801], [2.801, 6.051, 0.328], [4.815, 2.824, 1.363], [5.457, 8.813, 8.226], [0.669, 3.675, 3.583], [2.17, 1.178, 4.009], [7.66, 6.925, 8.275], [6.533, 1.047, 3.102], [3.409, 1.938, 7.466], [6.341, 7.712, 7.237], [7.12, 8.716, 6.114], [0.667, 0.324, 7.807]], "H": [[0.811, 6.098, 1.548], [3.588, 5.442, 5.731], [2.898, 8.142, 2.933], [7.55, 2.762, 8.184], [8.632, 6.896, 5.874], [4.299, 7.675, 4.994], [2.305, 4.578, 7.67], [7.318, 5.549, 6.296], [0.908, 5.04, 6.93], [4.902, 3.859, 6.7], [2.217, 8.684, 5.918], [7.101, 3.703, 5.761], [6.506, 7.258, 4.828], [6.53, 5.408, 4.897], [2.298, 6.288, 6.088], [6.346, 3.394, 7.109], [0.012, 4.516, 8.284], [0.881, 6.451, 8.596], [4.679, 5.968, 4.755], [4.764, 3.564, 5.009], [8.697, 6.987, 7.728], [8.549, 4.167, 6.652], [3.031, 3.736, 6.428], [6.278, 6.182, 3.409], [2.037, 6.837, 7.533]], "N": [[1.813, 6.883, 8.532], [6.802, 8.209, 4.713], [0.546, 4.27, 6.369], [4.566, 2.791, 4.356], [7.447, 1.708, 8.137], [4.296, 8.607, 4.575], [2.751, 2.766, 6.309], [5.481, 3.722, 7.532], [8.123, 4.246, 8.726], [6.77, 5.41, 3.902], [4.592, 5.566, 5.682]]}}, "structure_relaxed_by_dft": {"cubic_cell_side_angstrom": 8.974, "positions_angstrom": {"B": [[2.416, 1.913, 0.238], [8.754, 2.449, 4.258], [4.304, 8.251, 0.434], [2.286, 6.095, 3.36], [8.561, 3.613, 0.998], [7.315, 8.074, 0.392], [5.663, 0.185, 4.733], [1.24, 8.624, 1.58], [7.189, 2.548, 3.619], [8.717, 7.217, 3.392], [4.009, 8.478, 3.102], [1.073, 7.133, 2.348], [8.97, 1.988, 5.869], [8.31, 5.531, 3.678], [4.976, 7.749, 1.993], [4.47, 7.92, 7.582], [3.548, 0.28, 6.937], [7.313, 3.488, 2.152], [1.088, 2.029, 8.142], [8.588, 6.147, 2.049], [7.129, 5.315, 8.746], [3.155, 2.239, 4.915], [8.287, 1.0, 3.215], [4.342, 5.963, 8.497], [6.321, 4.147, 3.239], [8.857, 8.774, 0.388], [2.281, 0.68, 8.076], [1.794, 6.073, 5.027], [4.987, 1.24, 7.33], [8.662, 1.404, 8.906], [5.086, 6.435, 6.952], [1.125, 3.745, 1.761], [1.13, 2.875, 6.7], [6.748, 6.049, 7.184], [1.527, 8.297, 8.909], [4.306, 0.48, 1.764], [6.076, 1.286, 6.037], [7.606, 1.355, 6.69], [5.634, 5.084, 8.02], [6.018, 1.523, 8.79], [5.826, 1.884, 4.464], [2.792, 0.274, 0.772], [5.683, 4.104, 1.72], [0.629, 4.822, 4.988], [5.852, 8.873, 0.97], [3.156, 4.641, 8.441], [3.471, 4.9, 3.287], [2.656, 0.404, 2.542], [0.04, 1.031, 1.596], [5.745, 1.403, 1.608], [6.638, 7.762, 1.988], [3.183, 5.855, 1.95], [4.702, 3.876, 3.372], [3.534, 3.504, 2.092], [8.718, 4.483, 2.367], [0.398, 0.943, 4.622], [2.027, 4.567, 4.119], [4.783, 2.749, 8.233], [7.335, 2.584, 5.412], [8.922, 0.284, 6.235], [3.168, 0.42, 5.231], [7.299, 6.466, 0.995], [7.411, 1.836, 1.96], [1.306, 7.356, 4.063], [7.456, 8.383, 3.404], [1.567, 8.807, 4.726], [0.124, 6.469, 4.9], [4.301, 6.622, 1.039], [2.317, 3.002, 3.321], [3.473, 3.173, 0.321], [2.461, 4.471, 1.03], [5.705, 5.485, 0.779], [0.84, 2.32, 0.841], [2.823, 6.015, 0.335], [5.048, 2.787, 0.977], [5.625, 8.807, 8.366], [0.662, 3.705, 3.571], [2.176, 1.242, 3.943], [7.714, 6.852, 8.275], [6.481, 1.0, 3.149], [3.367, 1.933, 7.453], [6.436, 7.733, 7.294], [7.152, 8.713, 6.134], [0.633, 0.322, 7.808]], "H": [[0.802, 6.117, 1.567], [3.539, 5.871, 5.651], [2.892, 8.047, 2.909], [7.549, 2.859, 8.19], [8.611, 6.917, 5.864], [4.293, 7.643, 4.97], [2.613, 4.681, 7.41], [7.292, 5.569, 6.261], [0.917, 5.075, 6.975], [4.812, 4.157, 6.577], [2.272, 8.72, 5.862], [7.142, 3.711, 5.732], [6.436, 7.225, 4.908], [6.62, 5.406, 4.907], [2.264, 6.416, 6.07], [6.243, 3.445, 6.903], [8.959, 4.448, 8.292], [0.902, 6.422, 8.532], [4.898, 5.64, 4.822], [4.794, 3.354, 5.264], [8.761, 6.842, 7.737], [8.537, 4.23, 6.665], [3.022, 3.719, 6.355], [6.341, 6.171, 3.429], [2.102, 6.853, 7.546]], "N": [[1.828, 6.87, 8.536], [6.755, 8.162, 4.742], [0.545, 4.302, 6.421], [4.558, 2.755, 4.476], [7.402, 1.787, 8.176], [4.278, 8.588, 4.562], [2.71, 2.752, 6.292], [5.405, 3.797, 7.358], [8.092, 4.192, 8.737], [6.821, 5.386, 3.907], [4.534, 5.778, 5.754]]}}, "run_times": ["melt and quenches on learned NEPs in LAMMPS, and an anneal on PET-MAD-S 1.6, 6 runs (114 to 120 atoms): 4,808 to 7,429 s each on 4 vCPUs (AMD EPYC, Intel Xeon).", "r²SCAN+rVV10 relaxation in VASP, 6 runs (114 to 120 atoms): 490 to 1,212 s each on 16 vCPUs (AMD EPYC, Intel Xeon).", "r²SCAN response to a field in VASP, 2 runs (118 to 120 atoms): 1,099 to 1,568 s each on 16 vCPUs (AMD EPYC).", "r²SCAN+rVV10 force constants in VASP, with no result: 444 s on 16 vCPUs (AMD EPYC).", "r²SCAN+rVV10 elastic constants in VASP, with no result, 2 runs: 453 to 458 s each on 16 vCPUs (AMD EPYC).", "HSE06 levels in VASP, 4 runs (114 to 120 atoms): 58 to 97 s each on 16 vCPUs (AMD EPYC).", "r²SCAN optical spectrum in VASP, 4 runs (114 to 120 atoms): 183 to 309 s each on 16 vCPUs (AMD EPYC, Intel Xeon).", "r²SCAN response to a field in VASP, with no result, 2 runs: 1,350 to 2,347 s each on 16 vCPUs (AMD EPYC, Intel Xeon).", "r²SCAN+rVV10 elastic constants in VASP, 4 runs (114 to 118 atoms): 697 to 1,719 s each on 16 vCPUs (AMD EPYC, Intel Xeon).", "r²SCAN+rVV10 force constants in VASP (118 atoms): 853 s on 16 vCPUs (AMD EPYC)."]}